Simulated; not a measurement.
{"conductor": "ZrN (rock salt)", "boundary": "Σ3 (112)[1-10] symmetric tilt boundary", "disorientation_deg": 60.0, "series": ["The resistance of grain boundaries in ZrN (rock salt): symmetric tilt about [1-10]", "The resistance of grain boundaries in ZrN (rock salt): symmetric tilt about [-111]", "The resistance of grain boundaries in ZrN (rock salt): the misorientation of the (111) twin, on other planes through [1-10]", "The resistance of the Σ3 (112)[1-10] symmetric tilt boundary in cubic conductors"], "method": "Landauer transmission at zero bias between two semi-infinite perfect crystals, from plane-wave PAW DFT in our DFT code, in r²SCAN, PBEsol and LAK (the meta-GGA of Lebeda, Aschebrock and Kümmel), all on one structure. The junction's potential comes from a slab of 102 atoms, with about 15 Å or more of each crystal, k-points that span 57 Å or more, Fermi–Dirac occupations at 300 K and no search for lower electronic states. Each crystal's potential comes from a bulk run of its own. The plane waves fade out smoothly around 510 eV in r²SCAN, 480 eV in PBEsol and 570 eV in LAK. The conductance per area, G, is averaged over the electrons' energies at 300 K, with the atoms at rest, and is summed over 329 inequivalent k-points in r²SCAN, which the program refined. With G₁ and G₂ the perfect crystals' ballistic conductances, the specific resistance is 1/G − (1/G₁ + 1/G₂)/2, a formula that takes the arriving electrons' directions to be randomised. 1 fΩ m² is 10⁻¹⁵ Ω m². In r²SCAN, PBEsol and LAK we left out the program's second self-consistent run, at 300 K and on refined k-points.", "structure_found_by": "The clean boundary is flat, ordered and at 0 K. 780 trials on interatomic potentials, ranked by the learned potential PET-MAD, proposed its forms, at the crystal's own composition. r²SCAN relaxed the best in a periodic bicrystal, whose boundaries are about 13 Å apart, and this is the lowest that ended soundly, or the simplest that ties with it. It was then set between two perfect crystals at r²SCAN's lattice, which were held at the offset of that bicrystal's grains, and r²SCAN relaxed the 18 Å between them again, in a slab with about 7 Å or more of each.", "tests": "On 15 ordered grain boundaries in 11 conductors, 25 Å of each crystal in the slab changed the resistance by at most 0.5%. Relaxing a region about 10 Å thicker around each of those boundaries changed its resistance by at most 2%. As a second code, SIESTA with TBtrans repeated 200 of our smaller ordered boundaries in PBEsol, on the same structures and by the same formula. Of those, 95 had a guest, and 183 were drawn at random. It gave no result on 2 more. Our DFT code's whole resistance differed from SIESTA's by a median 1.3%, and by at most 20%.", "lab_check": "We found no usable measurement of the resistance of a boundary or fault in such a compound. On elemental metals' clean boundaries this method missed its lab check, as in earlier studies, since real polycrystals resisted up to several times as much.", "results": {"r²SCAN": {"specific_resistance_fOhm_m2": 1.51, "conductance_per_fOhm_m2": 0.4184, "perfect_crystal's_ballistic_conductance_per_fOhm_m2": 1.14, "percent_of_channels_reflected": 63.2, "program's_estimate_of_the_k_sum's_error_in_the_conductance_percent": 0.7}, "PBEsol": {"specific_resistance_fOhm_m2": 1.47, "conductance_per_fOhm_m2": 0.4263, "perfect_crystal's_ballistic_conductance_per_fOhm_m2": 1.14, "percent_of_channels_reflected": 62.7, "program's_estimate_of_the_k_sum's_error_in_the_conductance_percent": 0.7}, "LAK": {"specific_resistance_fOhm_m2": 1.55, "conductance_per_fOhm_m2": 0.4119, "perfect_crystal's_ballistic_conductance_per_fOhm_m2": 1.14, "percent_of_channels_reflected": 63.8, "program's_estimate_of_the_k_sum's_error_in_the_conductance_percent": 0.7}}, "range_across_methods_as_percent_of_their_mean": 5.2, "resistivity_that_one_such_boundary_across_a_line_every_10_nm_would_add_uOhm_cm": {"r²SCAN": 15.1, "PBEsol": 14.7, "LAK": 15.5}, "copper_calculated_likewise": {"boundary": "Σ5 (210)[001] symmetric tilt boundary", "specific_resistance_fOhm_m2": {"r²SCAN": 0.142, "PBEsol": 0.14, "LAK": 0.146}, "this_boundary's_over_that": {"r²SCAN": 11, "PBEsol": 10, "LAK": 11}}, "the_boundary": {"about": "In r²SCAN, for the clean boundary in the periodic bicrystal. A bond joins unlike atoms within 2.87 Å. An atom is disturbed if its neighbours lie, as a root mean square, over a tenth of the shortest bond from their places in either grain.", "lattice_constants_A": [4.586, 4.586, 4.586], "energy_J_m2": 2.204, "excess_volume_A3_per_A2": 0.45, "repeat's_area_A2": 25.8, "the_boundary's_plane_is": "a mirror", "disturbed_atoms_per_nm2": 38.8, "net_bonds_missing_per_nm2": 7.8, "shortest_distances_A": {"bicrystal": {"N–N": 2.61, "N–Zr": 2.15, "Zr–Zr": 2.74}, "bulk": {"N–N": 3.24, "N–Zr": 2.29, "Zr–Zr": 3.24}}}, "its_electrons": {"method": "r²SCAN", "percent_reflected_at_0.15_eV_below_the_Fermi_level_at_it_and_0.15_eV_above": [64, 63, 62], "least_and_most_Bader_charge_e": {"between_the_crystals": {"N": [-1.98, -1.79], "Zr": [1.55, 2.11]}, "in_the_lower_crystal": {"N": -1.98, "Zr": 1.98}}}, "structure": {"repeat_in_the_plane_A": [[3.2427, 0.0, 0.0], [0.0, 7.943, 0.0]], "lower_crystal": {"fills_the_heights_below_A": 3.503, "vectors_A": [[-3.2427, 0.0, 0.0], [0.0, -7.943, 0.0], [1.6214, -2.6477, 0.9361]], "atoms_A": [["Zr", 0.811, 5.295, 5.844], ["N", 0.811, 6.619, 9.588]]}, "atoms_between_A": [["N", 0.811, 6.616, 3.976], ["Zr", 0.811, 2.632, 3.979], ["N", 2.432, 3.98, 4.902], ["Zr", 2.432, 0.014, 4.908], ["N", 0.811, 1.302, 5.873], ["Zr", 0.811, 5.298, 5.849], ["Zr", 2.432, 2.643, 6.746], ["N", 2.432, 6.621, 6.774], ["N", 0.811, 3.953, 7.689], ["Zr", 0.811, 7.918, 7.758], ["Zr", 2.432, 5.287, 8.645], ["N", 2.432, 1.291, 8.677], ["N", 0.811, 6.678, 9.594], ["Zr", 0.811, 2.62, 9.605], ["N", 2.432, 3.857, 10.54], ["Zr", 2.432, 7.879, 10.713], ["Zr", 0.811, 5.216, 11.257], ["N", 0.811, 1.32, 11.317], ["N", 2.432, 6.381, 12.624], ["Zr", 2.432, 2.474, 12.624], ["N", 0.811, 1.32, 13.93], ["Zr", 0.811, 5.216, 13.99], ["Zr", 2.432, 7.879, 14.535], ["N", 2.432, 3.857, 14.708], ["Zr", 0.811, 2.62, 15.642], ["N", 0.811, 6.678, 15.654], ["N", 2.432, 1.291, 16.57], ["Zr", 2.432, 5.287, 16.602], ["Zr", 0.811, 7.918, 17.489], ["N", 0.811, 3.953, 17.559], ["N", 2.432, 6.621, 18.473], ["Zr", 2.432, 2.643, 18.501], ["N", 0.811, 1.302, 19.374], ["Zr", 0.811, 5.298, 19.398], ["N", 2.432, 3.98, 20.345], ["Zr", 2.432, 0.014, 20.339], ["N", 0.811, 6.616, 21.271], ["Zr", 0.811, 2.632, 21.268]], "upper_crystal": {"fills_the_heights_above_A": 21.744, "vectors_A": [[3.2427, 0.0, 0.0], [0.0, 7.943, 0.0], [-1.6214, 2.6477, 0.9361]], "atoms_A": [["Zr", 2.432, 2.648, 18.467], ["N", 2.432, 1.324, 22.212]]}}, "run_times": ["r²SCAN relaxation between two leads, in our DFT code (66 atoms): 33 s on 32 vCPUs (AMD EPYC).", "r²SCAN transmission in our DFT code (102 atoms): 312 s on 32 vCPUs (AMD EPYC).", "PBEsol transmission in our DFT code (102 atoms): 276 s on 32 vCPUs (AMD EPYC).", "LAK transmission in our DFT code (102 atoms): 368 s on 32 vCPUs (AMD EPYC)."]}